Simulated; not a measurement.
{"formula": "Mn2Se3S", "space_group": "Pm", "property": "phonon spectrum", "method": {"name": "harmonic phonons by finite displacements in r²SCAN+rVV10", "program": "The DFT code for the forces and phonopy 4.13 for the interpolation, with our own scripts for the force constants and sums", "known_error": "In our tests on crystals that r²SCAN makes magnetic metals, the highest optical frequency at Γ, without any longitudinal shift, was typically 4% from the measured one and at worst 19% (12 crystals), but it gave a stable ferromagnet (hcp Co) a large imaginary mode in two programs."}, "notes": ["The force constants are from frozen waves at 8 distinct wavevectors, on a superlattice that is at least 7 Å across. The softest waves were calculated again with more k-points.", "The electrons are smeared by 0.15 eV, which weakens any anomaly that comes from the Fermi surface.", "The sums over the modes are given whether or not the crystal survives to each temperature, and leave out anharmonicity, thermal expansion, the electrons' part and the spins' part.", "The k-points can move a metal's low modes far: in our tests a denser mesh raised one by half in one metal, and made a large imaginary one real in another.", "An instability that the Fermi surface causes between the calculated wavevectors could be missed, as could a weak one to a uniform strain.", "The Debye temperature is that of a Debye spectrum with the same mean frequency, and can lie far from the usual one, which rests on the sound waves.", "The dispersion's lines are in the reciprocal axes of the conventional cell, and run from Γ up to the wave that doubles the primitive cell. A point with * is interpolated, which is least sure for the lowest branches, and can make a real mode imaginary. On a superlattice under 10 Å across, a low mode with * can be off by half or more, as one was in our test of HfVGe.", "Wavevectors q are in the reciprocal axes of the conventional cell.", "The remaining notes are on the crystal's structure and ground state.", "Without a U, r²SCAN+rVV10 can turn an insulating sulfide or selenide with moments into a metal, as r²SCAN did GaV₄S₈ in our tests, though most such metals had no gap in HSE06 either.", "r²SCAN+rVV10 can give a metal moments that are too large, or that the real one lacks, and can choose the wrong order.", "r²SCAN's large moments on Mn made several metals' volumes over 5% too large in our tests."], "caution": "Some of these results are doubtful; see the notes after them.", "values": {"has_imaginary_modes": false, "highest_frequency_cm-1": 334, "optical_frequencies_at_gamma_cm-1": [110, 112, 142, 144, 144, 165, 179, 199, 222, 227, 239, 272, 285, 299, 332], "frequencies_at_zone_boundary_cm-1": {"q = (0, 0, 1/2)": [28, 28, 48, 98, 104, 144, 148, 149, 166, 180, 200, 219, 226, 240, 273, 288, 299, 334], "q = (1/2, 0, 0)": [54, 60, 70, 78, 110, 116, 148, 164, 168, 184, 212, 215, 228, 259, 269, 287, 308, 323], "q = (1/2, 0, 1/2)": [54, 56, 70, 78, 102, 106, 148, 162, 168, 183, 210, 215, 229, 258, 269, 288, 304, 323], "q = (0, 1/2, 0)": [90, 97, 121, 127, 129, 138, 148, 155, 162, 202, 203, 208, 242, 252, 269, 284, 289, 303], "q = (1/2, 1/2, 1/2)": [94, 98, 100, 109, 140, 148, 150, 155, 158, 193, 201, 212, 223, 237, 273, 278, 297, 322], "q = (0, 1/2, 1/2)": [97, 99, 120, 129, 131, 135, 153, 158, 165, 204, 204, 210, 243, 257, 268, 286, 294, 306], "q = (1/2, 1/2, 0)": [106, 111, 111, 112, 138, 143, 145, 154, 156, 190, 200, 212, 225, 239, 274, 276, 298, 324]}, "dispersion_cm-1": {"(ζ, 0, 0)": {"ζ = 0": [0, 0, 0, 110, 112, 142, 144, 144, 165, 179, 199, 222, 227, 239, 272, 285, 299, 332], "ζ = 1/8*": [9, 20, 34, 106, 107, 138, 145, 149, 167, 180, 200, 221, 227, 242, 271, 286, 300, 331], "ζ = 1/4*": [22, 39, 66, 92, 99, 133, 147, 155, 169, 182, 204, 220, 228, 248, 270, 288, 302, 328], "ζ = 3/8*": [38, 57, 75, 88, 93, 126, 148, 160, 169, 183, 208, 218, 228, 255, 269, 288, 305, 325], "ζ = 1/2": [54, 60, 70, 78, 110, 116, 148, 164, 168, 184, 212, 215, 228, 259, 269, 287, 308, 323]}, "(0, ζ, 0)": {"ζ = 0": [0, 0, 0, 110, 112, 142, 144, 144, 165, 179, 199, 222, 227, 239, 272, 285, 299, 332], "ζ = 1/8*": [23, 32, 56, 111, 118, 139, 144, 149, 161, 185, 198, 218, 235, 239, 277, 284, 294, 327], "ζ = 1/4*": [49, 65, 101, 112, 130, 137, 145, 154, 157, 194, 199, 214, 239, 251, 275, 285, 287, 314], "ζ = 3/8*": [73, 98, 110, 120, 134, 138, 147, 156, 159, 196, 202, 213, 240, 260, 265, 283, 291, 304], "ζ = 1/2": [90, 97, 121, 127, 129, 138, 148, 155, 162, 202, 203, 208, 242, 252, 269, 284, 289, 303]}, "(0, 0, ζ)": {"ζ = 0": [0, 0, 0, 110, 112, 142, 144, 144, 165, 179, 199, 222, 227, 239, 272, 285, 299, 332], "ζ = 1/8*": [11, 11, 18, 109, 110, 142, 144, 146, 165, 179, 199, 221, 227, 239, 272, 285, 299, 333], "ζ = 1/4*": [20, 20, 34, 105, 107, 144, 144, 148, 166, 180, 200, 220, 227, 239, 272, 286, 299, 333], "ζ = 3/8*": [26, 26, 44, 100, 105, 144, 147, 150, 166, 180, 200, 219, 226, 240, 273, 288, 299, 334], "ζ = 1/2": [28, 28, 48, 98, 104, 144, 148, 149, 166, 180, 200, 219, 226, 240, 273, 288, 299, 334]}}, "density_of_states": {"bin_width_cm-1": 20, "percent_of_modes": [0, 1, 3, 4, 7, 9, 8, 14, 4, 6, 10, 5, 5, 7, 9, 4, 2]}, "mean_frequency_cm-1": 184, "mean_frequency_by_element_cm-1": {"Mn": 216, "Se": 145, "S": 240}, "debye_temperature_of_the_mean_frequency_K": 354, "widest_gap_cm-1": 7, "branch_groups": [{"branches": 9, "range_cm-1": [0, 172], "kinetic_energy_percent": {"Se": 78, "Mn": 18}}, {"branches": 9, "range_cm-1": [179, 334], "kinetic_energy_percent": {"Mn": 49, "S": 29, "Se": 22}}], "zero_point_energy_meV_per_atom": 34.3, "vibrational_free_energy_meV_per_atom": {"50 K": 34, "100 K": 31, "200 K": 13, "298 K": -15, "600 K": -142, "1000 K": -371}, "vibrational_entropy_J_per_K_mol_atoms": {"50 K": 3.0, "100 K": 10.0, "200 K": 22.7, "298 K": 31.6, "600 K": 48.3, "1000 K": 60.9}, "isochoric_heat_capacity_J_per_K_mol_atoms": {"50 K": 6.1, "100 K": 14.5, "200 K": 21.2, "298 K": 23.1, "600 K": 24.5, "1000 K": 24.8}, "isochoric_specific_heat_at_298_K_J_per_g_K": 0.366, "mean_on_site_force_constant_N_per_m": {"Mn": 172, "Se": 111, "S": 118}, "rms_displacement_along_one_axis_at_298_K_Å": {"Mn": 0.094, "Se": 0.097, "S": 0.098}, "rms_displacement_along_one_axis_at_0_K_Å": {"Mn": 0.043, "Se": 0.042, "S": 0.051}, "rms_displacement_by_axis_at_298_K_Å": {"Mn": {"a": 0.085, "b": 0.083, "c": 0.111}, "Se": {"a": 0.093, "b": 0.09, "c": 0.107}, "S": {"a": 0.093, "b": 0.09, "c": 0.11}}}, "structure": {"cell": {"a": 6.096, "b": 3.516, "c": 5.659, "beta": 89.89}, "sites": [["Mn", "1a", 0, 0, 0], ["Mn", "1b", 0.4875, 0.5, 0.0035], ["Se", "1a", 0.3278, 0, 0.2588], ["Se", "1a", 0.6595, 0, 0.7569], ["Se", "1b", 0.8257, 0.5, 0.2458], ["S", "1b", 0.1624, 0.5, 0.7825]], "relaxed_in": "r²SCAN+rVV10", "starting_structure": "a calculated one from the Open Quantum Materials Database"}, "ground_state": {"method": "r²SCAN+rVV10", "program": "dft", "energy_above_hull_meV_per_atom": 4, "magnetic_order": "ferromagnetic"}, "notes_on_the_results": {"notes": ["The zone's boundary is listed only where a wave doubles the cell. The softest mode there has 62% of its kinetic energy on Se and 30% on Mn, and moves the atoms mostly along a.", "The displacements are rough, since they rest on long waves that slide layers, chains or molecules past one another.", "The forces are those of its calculated ferromagnetic order at 0 K."]}, "run_times": {"this_property": ["r²SCAN+rVV10 single point, 110 runs (spin-polarised): from 20 s (6 atoms, 720 k-points) to 3.5 min (12 atoms, 864 k-points) on 16 vCPUs, summing to 2.4 h.", "phonopy, phonon spectrum and thermal properties from given force constants (6 atoms): 2 s on 4 vCPUs (AMD EPYC).", "phonopy, phonon density of states from given force constants (6 atoms): 2 s on 4 vCPUs (AMD EPYC).", "phonopy, phonon dispersion from given force constants (6 atoms): 2 s on 4 vCPUs (AMD EPYC).", "Together these used 39 vCPU-hours."]}}